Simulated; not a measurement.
{"formula": "Cs2GeOS2", "space_group": "C2/m", "property": "relaxed structure and formation energy", "method": {"name": "r²SCAN+rVV10", "program": "dft"}, "notes": ["A learned potential took the relaxation's first steps, and DFT finished it. No distortion of lower symmetry was looked for, except any that an order of spins or orbitals brings, so the crystal may be unstable against one.", "The hull is built from a list of measured and predicted phases of these elements, in the same method. Most of those were relaxed by a learned potential and then loosely by DFT, which in a few left the potential's cell as it was.", "A label such as Cs1 counts that element's sites, in the structure's order.", "Our list of phases has no other structure of this formula, so none was compared.", "The gap in r²SCAN+rVV10 is typically 20 to 30% too narrow, by our tests."], "structure": {"cell": {"a": 14.008, "b": 6.959, "c": 9.837, "beta": 130.29}, "sites": [["Cs", "4i", 0.0636, 0, 0.31], ["Cs", "4i", 0.2911, 0, 0.1883], ["Ge", "4i", 0.3934, 0, 0.832], ["O", "4g", 0, 0.3162, 0], ["S", "4i", 0.2141, 0, 0.7675], ["S", "4i", 0.3936, 0, 0.6135]], "relaxed_in": "r²SCAN+rVV10", "before_relaxation": {"source": "a calculated one, made by putting other elements into a structure from the Materials Project or the Crystallography Open Database and relaxing it with the learned potential PET-OMat", "space_group": "C2/m", "cell": {"a": 14.366, "b": 7.142, "c": 10.049, "beta": 129.4}, "sites": [["Cs", "4i", 0.0694, 0, 0.3259], ["Cs", "4i", 0.3039, 0, 0.1981], ["Ge", "4i", 0.3947, 0, 0.8377], ["O", "4g", 0, 0.3186, 0], ["S", "4i", 0.2202, 0, 0.7799], ["S", "4i", 0.3912, 0, 0.6177]]}}, "values": {"formation_energy_eV_per_atom": -1.445, "energy_above_hull_meV_per_atom": 2, "cohesive_energy_eV_per_atom": 3.88, "band_gap_eV": 3.37, "gap_is_direct": true, "least_direct_gap_eV": 3.37, "density_g_per_cm3": 3.8, "volume_Å3_per_atom": 30.48, "magnetic_order": "none", "dimensions_of_bonding": 3, "is_polar": false, "nearest_neighbours_Å": {"Ge–O": 1.85, "Ge–S": 2.15, "Cs–O": 3.38, "Cs–S": 3.43}, "neighbours": {"Cs1": "2 O at 3.38 Å and 5 S (1 at 3.45 and 4 at 3.53 Å)", "Cs2": "5 S at 3.43 to 3.54 Å and 2 O at 3.89 Å [2 more O at 4.54 Å]", "Ge": "2 O at 1.85 Å (88° apart) and 2 S at 2.15 and 2.16 Å [GeO₂S₂ tetrahedron, angles 88 to 117°]", "O": "2 Ge at 1.85 Å (92° apart) and 4 Cs (2 at 3.38 and 2 at 3.89 Å)", "S1": "1 Ge at 2.16 Å and 5 Cs at 3.45 to 3.54 Å", "S2": "1 Ge at 2.15 Å and 5 Cs (1 at 3.43, 1 at 3.49 and 3 at 3.53 Å)"}, "shortest_distances_of_other_pairs_Å": {"Ge–Ge": 2.66, "Cs–Ge": 3.94}, "lowest_mixture_of_other_formulas": [{"formula": "Cs4GeS4", "space_group": "P-43n", "share_of_atoms": 0.5, "formation_energy_eV_per_atom": -1.289, "structure_is_by_analogy": true}, {"formula": "Cs2Ge4O9", "space_group": "P6_3/m", "share_of_atoms": 0.278, "formation_energy_eV_per_atom": -1.959, "structure_is_by_analogy": true}, {"formula": "Cs2GeS3", "space_group": "C2/m", "share_of_atoms": 0.222, "formation_energy_eV_per_atom": -1.163, "structure_is_by_analogy": true}], "energy_above_that_mixture_meV_per_atom": 2}, "notes_on_the_results": {"notes": ["Through its 2 O and 2 S, Ge shares an edge with 1 Ge. That count leaves out Cs.", "The formation energy is relative to bcc Cs, diamond Ge, O₂ molecules and orthorhombic S₈.", "The relaxed crystal is itself among the listed phases, one from OQMD.", "No moments survive from a start with parallel spins.", "The band gap is direct, at Γ."], "on_the_method": {"known_error": "On compounds with a large volume per atom in our tests, it missed measured formation enthalpies by 0.06 eV per atom and volumes by 1.7% on average. Its competing phases and elements may have used any of our builds. Put on one zero, their energies agreed within 0.13 meV per atom in nine of ten, but about one magnetic run in fifty ended in another state."}}, "run_times": {"relaxation_and_ground_state": ["The learned potential PET-MAD, first guess at the structure, which DFT may not use (12 atoms): 15 s on 4 vCPUs (AMD EPYC).", "r²SCAN+rVV10 single point (12 atoms, 36 k-points, spin-polarised): 55 s on 4 vCPUs (Intel Xeon).", "r²SCAN+rVV10 single point (12 atoms, 108 k-points): 29 s on 16 vCPUs (Intel Xeon).", "r²SCAN+rVV10 relaxation (12 atoms, 36 k-points, 5 steps): 27 s on 16 vCPUs (Intel Xeon).", "r²SCAN+rVV10 single point with band energies (12 atoms, 36 k-points, bands at 61 k-points): 9 s on 16 vCPUs (Intel Xeon).", "r²SCAN+rVV10 single point with band energies (12 atoms, 36 k-points, bands at 5 k-points): 15 s on 4 vCPUs (Intel Xeon).", "Together these used 23 vCPU-minutes."]}}